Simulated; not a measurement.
{"subject": "Segregation of Ta to the coincidence interface of Ru(0001) with Ta-terminated WC-type TaN(0001)", "series": ["Guests at the coincidence interface of Ru(0001) with Ta-terminated WC-type TaN(0001), in which the guest changes", "Ta at the interfaces of Ru (hcp), in which the other material or the faces that meet changes"], "method": "Plane-wave PAW r²SCAN, at a cutoff of 510 eV, with no spin–orbit coupling, zero-point energy or entropy. The periodic cell has 187 sites and one guest for every 1.01 nm² of the interface, 10.8 Å from its images. Its size is fixed, and its second interface, whose atoms are held, is 13.0 Å away across the Ru. The learned potential PET-MAD proposed forms at the interface from 27 starts. r²SCAN relaxed 8 of those forms, mostly the likeliest to be lowest. The perfect crystal, in a cell of 96 sites, was searched likewise. The starts had the guest both on sites and in holes, and an atom that it replaces goes to the perfect crystal. A guest beside a vacancy wasn't tried, and a large one may lie lower there. Nor was it tried on the sites of the TaN or inside that, where it may lie lower. Relaxations ran to 0.015 eV/Å, looser than the program's default, on 4 k-points with a Gaussian smearing of 0.25 eV. Each energy is a single point on 25 k-points, at a smearing of 0.15 eV, with a search for lower electronic states, extrapolated to no smearing. In those the program solves a few k-points and interpolates to the rest, which isn't its default, and the search's trials take a coarser mesh. The other cells' meshes are about as dense. The other methods are such single points on r²SCAN's lowest structures, scaled to their own volume of Ru: PBEsol (480 eV, lengths × 0.9954) and RPBE (480 eV, lengths × 1.0116). Neighbours are an element's atoms up to 1.25 times as far as its nearest. A segregation energy is a form's energy less that of the guest's lowest form in the perfect crystal, so a negative one means that the interface binds it. Whether the guest would dissolve or precipitate isn't tested.", "known_errors": "In our tests on 6 cases at interfaces, twice the area moved the lowest segregation energy by 0.04 eV on average (8% of the mean size, and at most 0.11 eV), and the change in the work of separation by 0.07 eV on average (8% of the mean size, and at most 0.18 eV). Harder searches on other potentials found a form over 0.05 eV lower, in the bulk or at the interface, in none of 20 random cases, and on the faces in 4 of 20. None of those tests had a compound wire or SiO2. ", "lab_check": "Too few measurements could be compared to pass or fail our segregation energies at interfaces. Against the only one, a loosely measured enthalpy at Al's interface with Al₂O₃, r²SCAN bound the guest too weakly, by 57% of the measured size.", "clean_interface": {"method": "r²SCAN", "surface_cells_of_wire_and_partner": [16, 13], "angle_between_their_shortest_lattice_vectors_deg": 13.9, "wire_strain_percent": 0, "partner_principal_strains_percent": [2.2, 2.2], "wire_thickness_A": 13.0, "partner_thickness_A": 10.9, "wire_atoms_in_a_full_layer": 16, "wire_atoms_added_at_the_interface": 0, "wires_outer_layers": [{"atoms": 16, "spacing_from_the_partners_first_layer_A": 2.29}], "pairs_across_the_interface": {"Ru-N": {"shortest_A": 3.73}, "Ru-Ta": {"shortest_A": 2.5, "within_3.79_A": {"pairs_per_nm2": 53.3, "mean_A": 3.03}}}, "work_of_separation_J_m2": 5.61, "work_of_parting_one_layer_within_the_wire_J_m2": 4.87, "found_by": "learned potentials' searches over translations and the number of the wire's atoms, with the lowest forms relaxed in r²SCAN. The orientation and termination were chosen, and the interface was kept sharp."}, "in_the_perfect_crystal": [{"form": "in place of Ru", "r²SCAN": {"site_without_the_guest": {"neighbours": "12 Ru at a mean 2.67 Å", "Voronoi_volume_A3": 13.5}, "guest_to_neighbours_A": {"Ru": [2.68, 2.68, 2.68, 2.68, 2.68, 2.68, 2.74, 2.74, 2.74, 2.74, 2.74, 2.74]}, "guest_Voronoi_volume_A3": 14.0, "largest_move_of_the_host_A": 0.03, "guest_Bader_charge_e": 1.4, "guest_Hirshfeld_moment_muB": 0.0}, "PBEsol": {"guest_Hirshfeld_moment_muB": 0.0}, "RPBE": {"guest_Hirshfeld_moment_muB": 0.0}}], "at_the_interface": [{"form": "in place of Ru, 3.3 Å from the plane", "such_places_per_nm2": 2.96, "r²SCAN": {"site_without_the_guest": {"neighbours": "12 Ru at a mean 2.68 Å", "Voronoi_volume_A3": 13.6}, "guest_to_neighbours_A": {"Ru": [2.62, 2.69, 2.7, 2.71, 2.71, 2.72, 2.72, 2.73, 2.73, 2.74, 2.76, 2.77]}, "guest_Voronoi_volume_A3": 14.2, "largest_move_of_the_host_A": 0.1, "guest_Bader_charge_e": 1.41, "guest_Hirshfeld_moment_muB": 0.0, "segregation_energy_eV": -0.21}, "PBEsol": {"guest_Hirshfeld_moment_muB": 0.0}, "RPBE": {"guest_Hirshfeld_moment_muB": 0.0}}, {"form": "in place of Ru, 3.3 Å from the plane", "such_places_per_nm2": 2.96, "r²SCAN": {"site_without_the_guest": {"neighbours": "12 Ru at a mean 2.67 Å", "Voronoi_volume_A3": 13.5}, "guest_to_neighbours_A": {"Ru": [2.64, 2.69, 2.7, 2.71, 2.71, 2.72, 2.72, 2.73, 2.73, 2.73, 2.73, 2.73]}, "guest_Voronoi_volume_A3": 14.1, "largest_move_of_the_host_A": 0.09, "guest_Bader_charge_e": 1.41, "guest_Hirshfeld_moment_muB": 0.0, "segregation_energy_eV": -0.19}}, {"form": "in place of Ru, 3.3 Å from the plane", "such_places_per_nm2": 2.96, "r²SCAN": {"site_without_the_guest": {"neighbours": "12 Ru at a mean 2.67 Å", "Voronoi_volume_A3": 13.4}, "guest_to_neighbours_A": {"Ru": [2.63, 2.67, 2.67, 2.68, 2.71, 2.71, 2.72, 2.73, 2.73, 2.74, 2.76, 2.76]}, "guest_Voronoi_volume_A3": 14.0, "largest_move_of_the_host_A": 0.19, "guest_Bader_charge_e": 1.41, "guest_Hirshfeld_moment_muB": 0.0, "segregation_energy_eV": -0.06}}, {"form": "in place of Ru, 3.3 Å from the plane", "such_places_per_nm2": 2.96, "r²SCAN": {"site_without_the_guest": {"neighbours": "12 Ru at a mean 2.67 Å", "Voronoi_volume_A3": 13.4}, "guest_to_neighbours_A": {"Ru": [2.57, 2.66, 2.67, 2.7, 2.7, 2.72, 2.72, 2.72, 2.73, 2.77, 2.77, 2.77]}, "guest_Voronoi_volume_A3": 14.0, "largest_move_of_the_host_A": 0.14, "guest_Bader_charge_e": 1.4, "guest_Hirshfeld_moment_muB": 0.0, "segregation_energy_eV": -0.06}}, {"form": "in place of Ru, 3.3 Å from the plane", "such_places_per_nm2": 2.96, "r²SCAN": {"site_without_the_guest": {"neighbours": "12 Ru at a mean 2.67 Å", "Voronoi_volume_A3": 13.5}, "guest_to_neighbours_A": {"Ru": [2.66, 2.68, 2.69, 2.7, 2.71, 2.71, 2.72, 2.72, 2.73, 2.73, 2.76, 2.77]}, "guest_Voronoi_volume_A3": 14.1, "largest_move_of_the_host_A": 0.11, "guest_Bader_charge_e": 1.4, "guest_Hirshfeld_moment_muB": 0.0, "segregation_energy_eV": -0.02}}, {"form": "in place of Ru, 1.1 Å from the plane (the roomiest site)", "such_places_per_nm2": 2.96, "r²SCAN": {"site_without_the_guest": {"neighbours": "3 Ta at a mean 2.90 Å and 9 Ru at a mean 2.70 Å", "Voronoi_volume_A3": 14.5}, "guest_to_neighbours_A": {"Ru": [2.6, 2.62, 2.66, 2.69, 2.69, 2.76, 2.77, 2.81, 2.81], "Ta": [2.76, 2.96, 3.35]}, "guest_Voronoi_volume_A3": 15.1, "largest_move_of_the_host_A": 0.09, "guest_Bader_charge_e": 1.14, "guest_Hirshfeld_moment_muB": 0.0, "segregation_energy_eV": 0.16}}, {"form": "in place of Ru, 3.4 Å from the plane (the tightest site)", "such_places_per_nm2": 0.99, "r²SCAN": {"site_without_the_guest": {"neighbours": "12 Ru at a mean 2.66 Å", "Voronoi_volume_A3": 13.2}, "guest_to_neighbours_A": {"Ru": [2.62, 2.62, 2.62, 2.64, 2.64, 2.64, 2.72, 2.72, 2.72, 2.76, 2.77, 2.77]}, "guest_Voronoi_volume_A3": 13.7, "largest_move_of_the_host_A": 0.04, "guest_Bader_charge_e": 1.39, "guest_Hirshfeld_moment_muB": 0.0, "segregation_energy_eV": 0.21}}], "lowest_form": {"segregation_energy_eV": {"r²SCAN": -0.21, "PBEsol": -0.21, "RPBE": -0.2}, "agreement": "The methods agree on the sign. In r²SCAN, PBEsol and RPBE the interface binds the guest. They span 0.01 eV, or 5% of the largest."}, "cohesion": {"method": "The cell is parted between its two materials by 13 Å of vacuum, with a dipole correction, and relaxed. The change in the work of separation is the guest's energy on the faces less that in its lowest form at the interface (Rice and Wang's measure), so a positive one strengthens it and a negative one embrittles it. This is ideal brittle parting, with no plasticity, and it matters only as far as the guest gathers there. r²SCAN relaxed 3 of the potential's forms on the faces. The two materials stay joined at the cell's second interface.", "lab_check": "This sort missed its lab check, of the sign of a guest's effect on adhesion. With the guest in the lowest form that counted on either face, r²SCAN (in some cases r²SCAN+rVV10) had the right sign in 12 of 13 cases where it lowers a measured adhesion, and in 6 of 11 where it raises one (3 of 11 before we found values on oxides' faces unsound, and stopped counting them). With the guest kept on the wire's face those were 9 of 13 and 9 of 11. Most of the measurements are loose, and a bare face can be far more reactive than a real one.", "doubts": ["Some of these results are doubtful; see the notes after them."], "with_the_guest_on_the_face_of_the_wire": {"form": "in place of Ru, 2.0 Å beneath the outermost plane of the face of Ru", "r²SCAN": {"site_without_the_guest": {"neighbours": "12 Ru at a mean 2.66 Å", "Voronoi_volume_A3": 13.2}, "guest_to_neighbours_A": {"Ru": [2.59, 2.59, 2.59, 2.72, 2.72, 2.72, 2.73, 2.73, 2.73, 2.73, 2.73, 2.73]}, "guest_Voronoi_volume_A3": 13.8, "largest_move_of_the_host_A": 0.06, "guest_Bader_charge_e": 1.46, "guest_Hirshfeld_moment_muB": 0.0, "change_in_work_function_eV": -0.07, "segregation_energy_eV": -0.54}, "PBEsol": {"guest_Hirshfeld_moment_muB": 0.0}, "RPBE": {"guest_Hirshfeld_moment_muB": 0.0}, "change_in_work_of_separation_eV_per_guest": {"r²SCAN": -0.33, "PBEsol": -0.27, "RPBE": -0.28}}, "with_the_guest_on_the_face_of_the_other_material": {"form": "added, 2.0 Å beyond the outermost plane of the face of TaN", "r²SCAN": {"guest_to_neighbours_A": {"Ta": [2.68, 2.68, 2.68]}, "largest_move_of_the_host_A": 0.04, "guest_Bader_charge_e": -0.33, "guest_Hirshfeld_moment_muB": 1.43, "change_in_work_function_eV": -0.85}, "PBEsol": {"guest_Hirshfeld_moment_muB": 0.86}, "RPBE": {"guest_Hirshfeld_moment_muB": 1.11}}, "notes_on_the_results": {"doubts": ["In r²SCAN, on the faces, the cell without the guest is magnetic, which may be an artefact.", "The clean Ru parts more easily within itself, so this isn't where the joint would break, and its own atoms may also gain by staying on the other face."]}}, "structure": {"about": "The lowest form at the interface, relaxed in r²SCAN, in Å, from the guest outwards. The interface is normal to z.", "cell": [[10.817, 0.0, 0.0], [-5.409, 9.368, 0.0], [-5.409, 3.123, 23.869]], "atoms": "Ta 0.00 0.00 0.00; Ru 1.29 0.81 2.13; Ru 0.03 -1.54 -2.20; Ru -2.70 0.04 -0.06; Ru -1.33 -2.36 -0.10; Ru -1.34 0.83 -2.21; Ru -1.39 0.88 2.17; Ru 2.72 0.03 -0.07; Ru 1.41 -2.33 -0.06; Ru 1.37 0.82 -2.21; Ru 1.33 2.40 -0.11; Ru 0.04 -1.72 2.16; Ru -1.34 2.42 -0.06; Ru -2.58 -1.52 2.05; Ru 2.72 -1.51 2.11; Ru -2.67 -1.51 -2.20; Ru 2.72 -1.51 -2.19; Ru -0.04 3.24 2.05; Ru 0.02 3.17 -2.20; Ru 0.03 0.02 -4.33; Ta -0.55 -0.49 4.35; Ru 2.59 3.20 1.96; Ru 3.97 0.87 2.10; Ru -4.01 0.84 2.10; Ru -4.02 -2.25 -0.11; Ru -2.71 3.13 2.09; Ru -1.32 -4.01 1.96; Ru 1.39 -3.86 -2.20; Ru -1.32 -3.87 -2.23; Ru 4.08 -2.27 -0.07; Ru -4.04 0.82 -2.19; Ru 0.05 -4.67 -0.10; Ru 4.03 2.37 -0.10; Ru -4.04 2.37 -0.06; Ru 1.41 -3.95 2.09; Ru 4.06 0.82 -2.19; Ru -2.68 3.18 -2.19; Ru 2.71 3.16 -2.23; Ta 0.32 2.29 4.36; Ta 2.38 0.15 4.38; Ru -2.70 0.04 -4.34; Ru -1.31 2.39 -4.33; Ru -1.34 -2.31 -4.38; Ru 1.39 -2.30 -4.37; Ru 2.72 0.04 -4.37; Ru 1.37 2.39 -4.38; Ta 1.50 -2.66 4.38; Ta -2.66 1.62 4.37; Ru -2.68 -4.65 -0.15; Ru 2.76 -4.63 -0.06; Ru -5.42 0.07 -0.06; Ta -1.44 -3.31 4.36; Ta -3.57 -1.30 4.35; N 0.69 0.64 5.84; Ru 4.18 -3.80 2.09; Ru 4.08 -3.84 -2.19; Ru 5.47 -1.45 2.08; Ru 5.43 -1.50 -2.19; N -2.26 -0.07 5.81; N -0.17 -2.20 5.84; Ru 0.03 -4.63 -4.36; Ru -4.03 2.40 -4.32; Ru 4.08 -2.29 -4.36; Ru 4.08 2.39 -4.37; Ta 4.36 -2.02 4.36; Ta -1.88 4.49 4.35; Ru -5.43 3.08 2.04; Ru -1.33 0.78 -6.41; N -1.41 2.80 5.81; Ru -5.39 3.16 -2.20; N 2.74 -1.51 5.85; Ru 0.03 -1.54 -6.47; Ru 1.35 0.79 -6.48; Ta 1.00 5.13 4.35; Ru 2.74 -4.63 -4.35; Ru 5.41 0.06 -4.35; N 1.53 3.51 5.81; N 3.60 1.36 5.84; Ta -5.55 0.86 4.35; Ru 5.43 -4.60 -0.11; Ru -2.70 -1.52 -6.46; Ru 0.04 3.15 -6.45; Ru 2.73 -1.51 -6.49; N -3.11 -2.96 5.80; Ta -0.59 -0.55 7.23; Ta -4.74 3.85 4.35; N -4.32 2.10 5.81; Ta 0.25 2.33 7.23; Ta 2.33 0.17 7.24; Ru -2.64 3.19 -6.41; Ru -4.07 0.86 -6.41; Ru 1.43 -3.86 -6.48; Ru -1.32 -3.86 -6.51; Ru 4.05 0.84 -6.47; Ru 2.73 3.17 -6.51; N -5.19 -0.80 5.83; Ta 1.49 -2.71 7.24; Ta -2.67 1.61 7.23; Ru 6.87 -3.78 1.93; Ru 6.78 -3.84 -2.23; Ta -1.43 -3.43 7.23; Ta -3.51 -1.27 7.23; Ru 5.44 -4.64 -4.36; Ru 6.78 -2.29 -4.36; N 4.80 -3.69 5.83; N -3.50 5.00 5.84; Ru 4.11 -3.83 -6.46; Ru 5.42 -1.47 -6.48; Ru -0.06 -0.05 -8.62; Ta 4.40 -2.00 7.23; Ta -1.83 4.49 7.23; N 0.66 0.65 8.67; Ru -1.29 2.29 -8.48; Ru -2.77 0.07 -8.48; N -0.18 -2.23 8.67; N -2.26 -0.07 8.67; Ta 1.08 5.21 7.22; Ru -5.37 3.19 -6.46; Ru -1.43 -2.29 -8.63; Ru 1.39 2.36 -8.63; Ru 2.69 0.03 -8.66; Ru 1.42 -2.32 -8.66; Ta -5.58 0.90 7.23; N 2.74 -1.51 8.66; Ta -7.54 3.02 4.36; N -1.42 2.81 8.67; Ta -4.74 3.78 7.23; N 1.50 3.53 8.67; N -6.40 4.29 5.81; N -3.09 -2.96 8.67; Ru -3.95 2.47 -8.48; Ru 0.06 -4.61 -8.63; Ru 4.09 -2.25 -8.66; Ru 4.14 2.49 -8.63; N -4.33 2.10 8.67; N -5.16 -0.79 8.66; Ta -0.60 -0.55 10.10; Ru 6.78 -3.85 -6.51; Ru 5.40 0.18 -8.62; Ru 2.87 -4.67 -8.62; Ru 8.14 -4.64 -4.39; Ta 2.33 0.17 10.09; Ta 0.25 2.32 10.10; N -0.58 5.68 8.66; Ta 1.49 -2.71 10.09; Ta -2.67 1.61 10.11; N -3.50 4.97 8.67; Ta -3.51 -1.27 10.10; Ta 0.67 0.73 -10.89; Ta -7.65 3.06 7.23; Ta -2.15 -0.11 -10.89; Ta -0.15 -2.26 -10.89; Ta 4.40 -2.00 10.09; Ru 6.76 -2.28 -8.63; Ta -1.83 4.49 10.10; Ru 5.50 -4.73 -8.63; Ta 2.74 -1.51 -10.89; Ta -1.44 2.92 -10.89; N -7.24 1.38 8.67; Ta 3.53 1.36 -10.89; N 0.67 0.63 11.49; Ta -5.58 0.90 10.10; N -6.41 4.26 8.67; N -0.18 -2.21 11.49; N -2.27 -0.07 11.53; Ta -4.75 3.78 10.10; N 2.74 -1.51 11.47; Ta 1.83 -4.42 -10.89; Ta -4.43 2.02 -10.89; N -1.42 2.80 11.53; N 1.51 3.51 11.53; N -3.12 -2.96 11.53; Ta 5.71 -0.85 -10.89; Ta 4.82 -3.64 -10.89; N -4.33 2.10 11.53; N -5.19 -0.80 11.49; Ru 8.14 -4.64 -8.64; N -0.61 5.68 11.49; N -3.50 5.00 11.49; Ta -7.65 3.06 10.11; Ta -6.84 5.94 10.11; N -7.23 1.36 11.49; Ta 7.77 -2.99 -10.92; N -6.41 4.28 11.53; Ta 6.90 -5.78 -10.92; Ta -9.74 5.20 10.11; Ta 9.76 -5.14 -10.92"}, "run_times": ["relaxations with the learned potential PET-MAD, which propose the guest's sites, 3 runs (96 to 187 atoms): 138 to 179 s each on 16 vCPUs (AMD EPYC, Intel Xeon).", "r²SCAN relaxation, 4 runs (96 to 97 atoms): 80 to 869 s each on 8 vCPUs (AMD EPYC, Intel Xeon).", "r²SCAN single point, with a search for lower electronic states, in the DFT code, 2 runs (96 atoms): 664 to 991 s each on 8 vCPUs (AMD EPYC).", "PBEsol stresses of the perfect crystal, for its lattice, in the DFT code (2 atoms): 13 s on 16 vCPUs (AMD EPYC).", "PBEsol single point, with a search for lower electronic states, in the DFT code, 2 runs (96 atoms): 512 to 578 s each on 8 vCPUs (AMD EPYC).", "RPBE stresses of the perfect crystal, for its lattice, in the DFT code (2 atoms): 13 s on 16 vCPUs (AMD EPYC).", "RPBE single point, with a search for lower electronic states, in the DFT code, 2 runs (96 atoms): 588 to 946 s each on 8 vCPUs (AMD EPYC, Intel Xeon).", "r²SCAN relaxation, 12 runs (187 to 188 atoms): 352 to 1,268 s each on 16 vCPUs (AMD EPYC, Intel Xeon).", "r²SCAN single point, with a search for lower electronic states, in the DFT code (187 atoms): 2,595 s on 16 vCPUs (AMD EPYC).", "r²SCAN single point, with a search for lower electronic states, in the DFT code, 8 runs (187 atoms): 85 to 308 s each on one H200.", "PBEsol single point, with a search for lower electronic states, in the DFT code (187 atoms): 7,650 s on 16 vCPUs (Intel Xeon).", "PBEsol single point, with a search for lower electronic states, in the DFT code, 2 runs (187 atoms): 41 to 51 s each on one H200.", "RPBE single point, with a search for lower electronic states, in the DFT code (187 atoms): 1,281 s on 16 vCPUs (AMD EPYC).", "RPBE single point, with a search for lower electronic states, in the DFT code, 2 runs (187 atoms): 46 to 58 s each on one H200.", "r²SCAN relaxation, 3 runs (187 atoms): 20 to 22 s each on one H200.", "r²SCAN single point, with a search for lower electronic states, in the DFT code, 3 runs (187 to 188 atoms): 121 to 161 s each on one H100.", "r²SCAN single point, with a search for lower electronic states, in the DFT code (188 atoms): 8,435 s on 32 vCPUs (Intel Xeon).", "r²SCAN relaxation (188 atoms): 60 s on one H100.", "PBEsol single point, with a search for lower electronic states, in the DFT code, 2 runs (187 to 188 atoms): 46 to 66 s each on one H100.", "RPBE single point, with a search for lower electronic states, in the DFT code (187 atoms): 72 s on one H100.", "RPBE single point, with a search for lower electronic states, in the DFT code (188 atoms): 2,825 s on 32 vCPUs (AMD EPYC 9755)."]}